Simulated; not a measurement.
{"formula": "Sc2Al", "space_group": "P6_3/mmc", "property": "surface energy and work function", "of": {"face": "(1 0 -1 0)", "termination": "ScAl, with 2 Sc at 1.41 Å beneath it as cut"}, "method": {"name": "r²SCAN on a slab", "program": "dft", "known_error": "In our r²SCAN tests on four faces of Fe and Ni, work functions were 0.25 to 1.0 eV too low, and Fe's mean surface energy matched measurement; other magnets' are untested."}, "notes": ["The slab was started in the crystal's magnetic order, and no other was tried at the face.", "The surface stress is rough: in our test on one face of a metal, it went from 0.8 to 1.9 N/m with the mesh and the thickness.", "The moments are sizes, for each element's outermost atoms, however deep those lie. Each is within a sphere whose radius is about 0.4 of its atom's shortest bond, so a change in that bond at the face changes the value by that alone.", "The cut breaks 26.5 Sc–Al (2.82 to 3.22 Å) and 13.3 Sc–Sc (3.22 Å) bonds per nm², for the two new faces together.", "The slab is bare and stoichiometric. A learned potential (PET-OMat) chose its cut and starting positions, from which r²SCAN relaxed it. A reconstruction may have been missed, and no other thickness was tried."], "caution": "The crystal's structure or ground state is in some doubt; see the notes after the results.", "structure": {"cell": {"a": 4.891, "c": 6.167}, "sites": [["Sc", "2a", 0, 0, 0], ["Sc", "2c", "1/3", "2/3", 0.25], ["Al", "2d", "1/3", "2/3", 0.75]], "relaxed_in": "r²SCAN", "starting_structure": "a calculated one from the Materials Project", "slab": {"atoms": 18, "thickness_A": 12.7, "surface_cell": {"a": 4.89, "b": 6.17, "gamma": 90.0}}}, "values": {"surface_energy_J_per_m2": 1.54, "work_function_eV": 3.72, "tensile_surface_stress_averaged_over_directions_N_per_m": 1.7, "outer_atoms_move_out_from_slab_middle_A": {"Sc": 0.04, "Al": -0.11}, "moment_within_spheres_of_topmost_atoms_μB": {"Sc": 0.0}, "their_moment_within_spheres_in_the_crystal_μB": {"Sc": 0.19}}, "ground_state": {"method": "r²SCAN", "program": "dft", "energy_above_hull_meV_per_atom": 0, "magnetic_order": "ferromagnetic", "kind_of_order_is_decided_in_this_method": false}, "notes_on_the_results": {"notes": ["Another cut of this face gives 1.5 J/m².", "The remaining notes are on the crystal's structure and ground state.", "The magnetic order is undecided, since the lowest states are too close to rank with confidence. DFT often gives a metal weak moments that the real one lacks, so this one's may not be real."]}, "run_times": {"this_property": ["The learned potential PET-OMat, first guess at the structure, which DFT may not use (6 atoms): 10 s on 4 vCPUs (AMD EPYC).", "The learned potential PET-OMat, screening and relaxations of candidate slabs, 3 runs (at most 96 atoms): from 21 s (1 face) to 2.9 min (13 faces) on 16 vCPUs, summing to 3.7 min.", "r²SCAN relaxation in a fixed cell, 6 runs (spin-polarised, cell with vacuum): from 22 s (12 atoms, 64 k-points, 4 steps) to 2.8 min (36 atoms, 24 k-points, 5 steps) on 16 vCPUs (AMD EPYC), summing to 7.5 min.", "r²SCAN single point, 3 runs (spin-polarised): from 29 s (6 atoms, 1,584 k-points) to 13 min (30 atoms, 63 k-points, cell with vacuum) on 4 vCPUs, summing to 15 min.", "r²SCAN single point, 7 runs (spin-polarised): from 27 s (12 atoms, 144 k-points, cell with vacuum) to 2.1 min (36 atoms, 54 k-points, cell with vacuum) on 16 vCPUs (AMD EPYC), summing to 6.8 min.", "Together these used 5.8 vCPU-hours.", "These runs were for 5 cuts of its faces together."]}}